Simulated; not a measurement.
{"material": "amorphous Si₇₇Y₂₃ oxide", "nominal_atomic_percent": {"O": 65.34, "Si": 26.69, "Y": 7.97}, "how_its_cells_were_made": "The learned potential PET-MAD-S 1.6 cooled 6 melts of about 100 atoms (starting temperature 4000 to 4400 K) at 88 to 96 K/ps, with its pressure corrected to DFT's, to 45% of their starting temperature, and then to 300 K in a few ps. VASP, in r²SCAN+rVV10 without spin, then relaxed each glass's atoms and volume at 0 K. Springs kept the hot anions from pairing. So fast a quench leaves more disorder than a real glass has, and the composition may really crystallise or unmix.", "cell": "Number 2 of 6. One cell's values scatter about the glass's.", "atoms_in_the_cell": {"O": 66, "Si": 27, "Y": 8}, "structure": {"method": "A learned potential's quench, last relaxed in r²SCAN+rVV10 by our DFT code.", "cubic_cell_side_angstrom": 11.117, "positions_angstrom": {"O": [[11.0, 7.82, 2.0], [8.63, 6.82, 9.18], [4.01, 10.7, 10.28], [10.91, 10.95, 7.18], [4.0, 9.38, 5.77], [7.71, 0.84, 3.71], [4.52, 10.95, 7.68], [2.69, 4.12, 8.86], [0.81, 3.36, 5.27], [7.66, 0.19, 6.92], [3.5, 3.57, 1.83], [4.28, 2.04, 9.23], [1.74, 1.73, 9.81], [0.84, 3.35, 1.51], [7.19, 8.67, 8.01], [6.34, 5.44, 0.56], [2.01, 5.73, 1.03], [5.56, 4.72, 6.11], [6.5, 7.88, 3.15], [0.87, 9.21, 9.09], [6.38, 0.46, 9.28], [1.98, 8.0, 4.35], [7.74, 9.28, 5.03], [9.87, 2.03, 5.92], [10.68, 9.45, 4.66], [10.98, 7.03, 10.3], [7.71, 4.14, 9.82], [5.91, 9.67, 1.3], [9.0, 5.61, 0.39], [4.09, 5.72, 10.34], [0.68, 1.02, 2.72], [1.98, 6.66, 8.91], [6.96, 2.9, 5.07], [1.98, 10.04, 1.78], [10.69, 0.45, 9.93], [1.96, 4.82, 3.45], [9.6, 4.68, 5.18], [8.92, 8.25, 0.25], [10.55, 10.17, 0.91], [4.16, 6.11, 7.76], [6.17, 2.36, 7.45], [5.42, 0.61, 5.15], [3.27, 2.69, 4.35], [8.51, 1.98, 8.64], [2.93, 4.77, 5.91], [4.06, 8.71, 3.2], [8.24, 0.02, 0.06], [10.1, 2.88, 3.39], [9.86, 1.61, 1.14], [8.58, 6.76, 6.56], [2.16, 10.88, 4.4], [7.72, 3.37, 1.22], [9.78, 8.71, 7.77], [3.29, 1.01, 2.32], [5.54, 2.12, 2.98], [10.98, 6.86, 5.32], [1.11, 8.72, 6.65], [4.29, 6.88, 5.17], [5.95, 7.62, 10.24], [4.61, 7.25, 1.33], [7.92, 4.2, 7.25], [8.74, 9.22, 2.62], [10.23, 3.81, 8.61], [2.13, 8.38, 10.97], [8.7, 6.93, 4.01], [2.28, 1.95, 7.37]], "Si": [[9.47, 6.28, 5.28], [4.25, 5.65, 6.23], [6.65, 3.6, 6.49], [5.34, 8.46, 2.18], [2.21, 3.93, 4.76], [0.09, 9.45, 7.66], [7.69, 4.62, 0.26], [3.22, 5.63, 9.0], [3.92, 2.38, 2.83], [10.96, 2.27, 2.18], [3.58, 8.28, 4.71], [5.26, 6.5, 0.0], [2.06, 4.4, 1.85], [10.32, 3.25, 4.98], [0.56, 8.32, 5.16], [6.41, 1.57, 4.34], [7.2, 1.24, 8.05], [8.49, 7.73, 7.85], [7.94, 8.33, 3.74], [9.83, 0.28, 0.12], [4.69, 0.47, 9.15], [8.66, 3.67, 8.61], [9.88, 8.81, 1.54], [2.77, 2.5, 8.84], [1.22, 7.73, 9.83], [2.02, 0.1, 2.87], [9.41, 6.86, 10.59]], "Y": [[3.33, 0.56, 5.95], [7.46, 1.39, 1.61], [11.08, 1.82, 8.2], [6.08, 9.76, 6.44], [2.05, 7.71, 1.92], [1.86, 10.66, 10.76], [9.34, 11.01, 5.37], [6.85, 9.45, 10.44]]}}, "density": {"method": "The volume that VASP's r²SCAN+rVV10 gave after the learned potential's quench.", "known_error": "It was 4% from the measured density (root mean square) in 45 oxide glasses and dense films.", "g_per_cm3": 3.05}, "thermal_conductivity": {"method": "Calculated by the harmonic theory of Allen and Feldman, in r²SCAN+rVV10 without spin, by our plane-wave PAW DFT code. That relaxed the cell's atoms again at its volume, to 0.003 eV/Å, and found its force constants by perturbation theory, at 500 eV and Γ. They were interpolated to 4×4×4 wavevectors, with the long-ranged forces of the Born charges. A mode's diffusivity sums its couplings to the others by the heat flux, and we gave that sum's delta function a Gaussian's standard deviation of 1.4 meV, which is four spacings of the lower half of the modes. The modes have Bose–Einstein statistics, and the structure is frozen at every temperature. Anharmonicity, the long free paths of sound waves, any electrons' heat and a film's interfaces are left out.", "known_error": "It usually reads low, and it failed its check on films. For about 55 bulk oxide glasses at room temperature, it gave a median 0.8 of the measured value, and 0.65 to 1.1 for eight in ten. About a quarter of those were measured as diffusivities, which we multiplied by our own heat capacities. For 19 oxide and nitride films the median was 0.8 too, but that range was 0.5 to 1.6, and it predicted the changes between one laboratory's films no better than assuming none. In–Zn and In–Ga–Zn oxides read 0.45 to 0.75, and no oxide of Hf or Zr could be checked. Other temperatures are nearly unchecked, and the cold values can be much lower still, as Si₃N₄'s was at 100 K.", "at_300_k_w_per_m_k": 0.729, "along_x_y_and_z_at_300_k_w_per_m_k": [0.741, 0.733, 0.713], "by_temperature_w_per_m_k": {"100 K": 0.384, "150 K": 0.517, "200 K": 0.61, "250 K": 0.678, "300 K": 0.729, "400 K": 0.801, "500 K": 0.847, "600 K": 0.877}}, "dielectric_response": {"method": "Perturbation theory in r²SCAN+rVV10 by our DFT code, on a shifted 2×2×2 mesh, with the ions' part from the harmonic modes at Γ. One soft mode can dominate that part in a cell.", "known_error": "These weren't themselves checked against measurements. In 356 oxide cells both constants were a median 2% above those of a method in VASP, whose static constant erred by about 25% against measured oxides. That one was 1.6 to 1.8 times too high for five of nine films with much La or Zr, and only 0.4 to 0.6 of the four highest measured constants, those of Nb₂O₅, SrTa₂O₆, LaLuO₃ and a bismuth borate.", "electronic_dielectric_constant": 2.59, "static_dielectric_constant": 6.67, "mean_born_charges_e": {"O": -1.77, "Si": 3.26, "Y": 3.59}}, "run_times": ["r²SCAN+rVV10 relaxation, perturbation theory with a field and Allen–Feldman sums in our DFT code (101 atoms): 435 s on 16 vCPUs (AMD EPYC)."]}